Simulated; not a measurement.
{"film": "amorphous In–Ga oxide (In:Ga = 1:5)", "defect": "one added H", "method": "Plane-wave PAW DFT in VASP 6.6.1, with the potentials In_d, Ga_d_GW, Zn, O and H, at 450 eV, in a periodic amorphous cell of about 72 metal atoms, made self-consistent at the one k-point (¼, ¼, ¼). Each run begins with a rough one in PBEsol, which in a charged cell gives a BRMIX warning, as it starts from neutral atoms. Every run is a single point at a structure that r²SCAN relaxed in our DFT code, in a cell that a learned potential had quenched. A defect's structure is a minimum from a search about one site. It needn't be the lowest there, nor its charge the stable one. The cell has one defect for about 100 O, and a uniform background cancels any charge. Its O are matched to the perfect film's by the least movement, which also names any vacant site, and a distance from the defect is from the nearest of that site and its H. The O K edge is the absorption of X-rays by one O's 1s electron, in the dipole approximation, as the mean of three polarisations. The cell is made self-consistent, without spin, with a whole 1s electron or half of one taken from that O and from the cell, in the meta-GGA r²SCAN or LAK. With that density held, the empty levels are found at four special k-points. A line's energy is its level, plus the cost in total energy of the whole hole in the same functional, plus one constant for each method, which puts crystalline ZnO's highest peak at 537.6 eV, the median of seven published spectra, which span 1.1 eV. Lines are Gaussians, 1 eV wide at half height, and there are no vibrations or excitations of a second electron. Everything is for 528 to 548 eV. The edge is where the cross-section first reaches 0.25 Mb, the mean energy is weighted by it, and a peak is a maximum that stands out by 3% of the highest. An initial-state shift is the depth of r²SCAN's 1s level with no hole, less the mean in the perfect cell. For that, the levels of the half of the atoms that lie furthest from the defect are aligned with the perfect cell's. The O is the hydroxyl's, or at a vacancy the one within 4 Å whose level the vacancy changes most, up or down. It's compared with the O at the same site of the perfect film. A film's spectrum would be the mean over all its O. The initial-state shifts aren't corrected for the charged defect's periodic images or background. In, Ga and Zn count as bonded to O within 2.65, 2.35 and 2.5 Å, and to H within 2.45, 2.2 and 2.25, and H to O within 1.3.", "film's_making": "The film is modelled by 8 cubic, periodic and stoichiometric cells of 180 atoms, with no surface and no hydrogen of their own. A learned potential cooled each from a melt, at 10 K/ps from 1,900 to 700 K, at no pressure. r²SCAN relaxed the cells to zero pressure, though a cube keeps a shear stress of about 1 GPa, and aged them: it put a vacancy (neutral, and +2) or a proton at each O, or a hydride beside each metal atom, relaxed, undid that and relaxed again, and kept any form that was over 0.04 eV lower with no O–O or metal–metal bond. A wider search can still find lower ones. A sputtered or ALD film isn't made so, and its structure may differ.", "known_errors": "At three sites in r²SCAN with a whole hole, a 3×3×3 mesh in place of the four k-points changed the cross-section by 1% on average, and moved the edge and peaks by at most 0.1 eV, though a faint peak can come or go. No larger cell was tried, and no second code has repeated a spectrum.", "lab_check": "Six measured peaks of crystalline β-Ga₂O₃, In₂O₃ and Mg(OH)₂ were compared with our nearest ones. On the scale that we had fixed beforehand, from the highest peaks of ZnO and MgO, r²SCAN's with a whole hole were 1.0 eV off on average, or 30% of the peaks' spacing, which misses our bar of 15%. That matched different peaks of MgO, so after seeing the spectra we set the scale here on ZnO alone. On it the miss is 0.5 eV (15%) with a whole hole in either functional, which is no fresh test. Half a hole does as well on the oxides, but gives no separate first peak in the hydroxide. The heights weren't checked, and we found no measured spectrum of a film like these or of a defect.", "series": "O K edges: added H atoms in amorphous In–Ga oxide (In:Ga = 1:5)", "cell": {"name": "cell 3, site 167", "atoms_with_no_defect": "In12 Ga60 O108", "side_Å": 13.06, "film's_density_g/cm³": 5.5}, "charge": "+1", "hydrogen_is": "a hydroxyl", "atoms_within_4_Å_of_the_defect_or_described_below,_by_their_numbers_in_this_cell,_xyz_in_Å": "H 180: 0.00 0.00 0.00; O 170: 0.47 -0.57 -0.63; O 102: -0.11 1.36 1.40; Ga 48: -0.34 -2.25 -0.72; O 176: 0.15 1.97 -1.35; Ga 52: 1.34 0.64 -2.06; Ga 32: 0.89 0.21 2.46; O 83: -2.46 -0.51 1.09; Ga 25: 0.53 2.76 0.30; Ga 50: -1.96 1.21 2.03; O 124: 2.46 -0.54 1.79; O 113: -2.01 -1.82 -1.56; O 130: -0.48 -0.88 2.99; O 177: -0.40 -3.00 0.90; Ga 44: -1.56 1.94 -2.15; Ga 24: -3.16 -0.71 -0.61; O 167: 3.03 0.63 -1.20; O 73: -2.98 1.00 -1.26; O 149: 1.39 -1.00 -3.02; Ga 42: 3.52 -0.53 0.18; O 98: 3.04 -2.23 -0.44; O 72: 2.28 3.10 0.57; O 90: 0.59 -3.37 -1.91", "about_this_form": ["The film doesn't go back once this defect is undone, so its changes include a lasting rearrangement."], "O": "atom 170", "is": "a hydroxyl's O", "neighbours_(and_how_many_O_each_metal_has)": "Ga at 1.87 Å (4 O), Ga at 2.06 Å (5 O); H at 0.972 Å", "from_the_defect_Å": 0.97, "in_the_perfect_film": "Ga at 1.86 Å (4 O), Ga at 1.87 Å (4 O), Ga at 2.13 Å (5 O)", "moved_from_there_Å": 0.23, "initial-state_shift_in_r²SCAN_eV": 0.38, "of_which_the_change_from_the_perfect_film_eV": 0.52, "absorption_in_the_perfect_film": {"cross-section_in_Mb_at_every_0.5_eV_from_528_eV": {"r²SCAN, whole hole": "0.00 0.00 0.00 0.00 0.00 0.00 0.01 0.04 0.13 0.31 0.51 0.77 1.04 1.13 1.02 0.89 0.78 0.78 0.84 0.77 0.71 0.75 0.71 0.68 0.72 0.70 0.61 0.49 0.44 0.45 0.42 0.36 0.33 0.33 0.33 0.33 0.32 0.32 0.34 0.38 0.38", "r²SCAN, half a hole": "0.00 0.00 0.00 0.00 0.00 0.00 0.02 0.06 0.15 0.26 0.39 0.57 0.79 0.98 1.05 0.98 0.90 0.94 0.96 0.90 0.89 0.94 0.89 0.91 0.97 0.91 0.79 0.66 0.64 0.60 0.51 0.45 0.43 0.41 0.40 0.39 0.38 0.39 0.43 0.43 0.41", "LAK, whole hole": "0.00 0.00 0.00 0.00 0.00 0.00 0.01 0.05 0.15 0.32 0.50 0.76 1.02 1.09 1.00 0.88 0.76 0.77 0.81 0.72 0.66 0.71 0.68 0.66 0.69 0.67 0.61 0.50 0.44 0.45 0.42 0.35 0.32 0.32 0.32 0.31 0.32 0.32 0.34 0.37 0.37"}, "peaks_in_eV_(and_Mb)": {"r²SCAN, whole hole": "534.4 (1.13), 537.0 (0.84), 538.5 (0.75), 540.1 (0.72)", "r²SCAN, half a hole": "535.0 (1.05), 536.8 (0.96), 538.5 (0.94), 540.0 (0.97)", "LAK, whole hole": "534.4 (1.10), 536.9 (0.81), 538.6 (0.71), 540.0 (0.69)"}, "edge_eV": {"r²SCAN, whole hole": 532.36, "r²SCAN, half a hole": 532.46, "LAK, whole hole": 532.31}, "mean_energy_eV": {"r²SCAN, whole hole": 538.72, "r²SCAN, half a hole": 539.17, "LAK, whole hole": 538.7}}, "absorption_with_the_defect": {"cross-section_in_Mb_at_every_0.5_eV_from_528_eV": {"r²SCAN, whole hole": "0.00 0.00 0.00 0.00 0.00 0.00 0.00 0.00 0.00 0.01 0.05 0.11 0.21 0.38 0.65 0.97 1.18 1.27 1.40 1.34 1.20 1.01 0.94 0.98 0.87 0.70 0.63 0.63 0.58 0.47 0.39 0.36 0.35 0.35 0.36 0.38 0.37 0.40 0.44 0.42 0.39", "r²SCAN, half a hole": "0.00 0.00 0.00 0.00 0.00 0.00 0.00 0.00 0.01 0.02 0.06 0.10 0.15 0.23 0.36 0.56 0.75 0.78 0.82 1.04 1.19 1.20 1.19 1.32 1.31 1.11 1.06 1.05 0.89 0.71 0.60 0.52 0.44 0.42 0.45 0.45 0.44 0.50 0.51 0.49 0.48", "LAK, whole hole": "0.00 0.00 0.00 0.00 0.00 0.00 0.00 0.00 0.00 0.01 0.05 0.11 0.20 0.36 0.63 0.97 1.23 1.32 1.41 1.29 1.13 0.98 0.89 0.92 0.86 0.69 0.61 0.59 0.56 0.48 0.39 0.37 0.36 0.35 0.35 0.36 0.37 0.39 0.43 0.42 0.39"}, "peaks_in_eV_(and_Mb)": {"r²SCAN, whole hole": "537.1 (1.41), 539.5 (0.98), 547.0 (0.44)", "r²SCAN, half a hole": "539.7 (1.36)", "LAK, whole hole": "537.0 (1.41), 547.1 (0.43)"}, "edge_eV": {"r²SCAN, whole hole": 534.15, "r²SCAN, half a hole": 534.58, "LAK, whole hole": 534.18}, "mean_energy_eV": {"r²SCAN, whole hole": 539.6, "r²SCAN, half a hole": 540.44, "LAK, whole hole": 539.58}}, "change_from_the_perfect_film_eV": {"edge": {"r²SCAN, whole hole": 1.79, "r²SCAN, half a hole": 2.13, "LAK, whole hole": 1.88}, "mean energy": {"r²SCAN, whole hole": 0.88, "r²SCAN, half a hole": 1.28, "LAK, whole hole": 0.89}}, "run_times": ["r²SCAN ground state, with core levels and field gradients, in VASP, 2 runs (180 to 181 atoms): 642 to 668 s each on 16 vCPUs (AMD EPYC, Intel Xeon).", "r²SCAN single point with a core hole, and its absorption at that density, in VASP, 2 runs (180 to 181 atoms): 1,700 to 2,659 s each on 16 vCPUs (AMD EPYC, Intel Xeon).", "r²SCAN single point with half a core hole, and its absorption at that density, in VASP, 2 runs (180 to 181 atoms): 2,006 to 2,287 s each on 16 vCPUs (AMD EPYC, Intel Xeon).", "LAK single point with a core hole, and its absorption at that density, in VASP, 2 runs (180 to 181 atoms): 2,375 to 3,441 s each on 16 vCPUs (AMD EPYC, Intel Xeon).", "LAK ground state, with core levels and field gradients, in VASP, 2 runs (180 to 181 atoms): 992 to 1,088 s each on 16 vCPUs (AMD EPYC)."]}